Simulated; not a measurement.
{"formula": "La3CuGeSe7", "space_group": "P6_3", "property": "the gap, split-off energies, and Rashba and valley splittings of an insulator", "method": {"name": "a study of the band edges with spin–orbit coupling, starting from the crystal as relaxed in r²SCAN+rVV10", "program": "dft", "settings": {"functional": "r2SCAN"}, "run_in": "r²SCAN with spin–orbit coupling", "as_run": ["The DFT code calculated the crystal again in r²SCAN with spin–orbit coupling, self-consistently and with no atom moved."], "in_general": "The DFT code finds the band edges self-consistently with spin–orbit coupling, on the ground state's structure. A Rashba or other linear coefficient is half the slope at which the spins' branches part, from where time reversal joins them. In r²SCAN, split-off energies lie typically 5% under the measurements in Carrier and Wei (arXiv:cond-mat/0403409). One giant Rashba splitting matches Sakano's photoemission (arXiv:1205.3005). The gaps are too narrow. The DFT code gives the levels and spins. Our own scripts take their differences and slopes, and take the crystal field out of a split-off energy by Hopfield's model."}, "notes": ["The DFT code calculated the crystal again in r²SCAN with spin–orbit coupling, self-consistently and with no atom moved."], "values": {"band_gap_with_spin–orbit_coupling_in_r²SCAN_in_eV": 1.46, "split-off_energy_of_the_valence_edge_in_r²SCAN_in_eV": null, "spin_splitting_at_the_valence_edge_in_r²SCAN_in_meV": 106, "linear_coefficient_of_the_valence_edge's_spin_splitting_in_r²SCAN_in_eV_Å": 0.55, "share_of_Rashba's_pattern_in_the_valence_edge's_spins_in_r²SCAN_in_%": 0, "share_of_the_valence_edge's_spins_on_one_axis_in_r²SCAN_in_%": 100, "overall_share_of_the_valence_edge's_spins_on_one_axis_in_r²SCAN_in_%": 100, "split-off_energy_of_the_conduction_edge_in_r²SCAN_in_eV": null, "spin_splitting_at_the_conduction_edge_in_r²SCAN_in_meV": 1, "linear_coefficient_of_the_conduction_edge's_spin_splitting_in_r²SCAN_in_eV_Å": null, "share_of_Rashba's_pattern_in_the_conduction_edge's_spins_in_r²SCAN_in_%": null, "share_of_the_conduction_edge's_spins_on_one_axis_in_r²SCAN_in_%": null, "overall_share_of_the_conduction_edge's_spins_on_one_axis_in_r²SCAN_in_%": null, "valley_splitting_of_the_valence_edge_in_r²SCAN_in_meV": 0}, "structure": {"cell": {"a": 10.718, "c": 6.154}, "sites": [["La", "6c", 0.1306, 0.3562, 0], ["Cu", "2a", 0, 0, 0.0274], ["Ge", "2b", "1/3", "2/3", 0.4147], ["Se", "2b", "1/3", "2/3", 0.7924], ["Se", "6c", 0.0926, 0.2524, 0.5165], ["Se", "6c", 0.1006, 0.5797, 0.2644]], "relaxed_in": "r²SCAN+rVV10", "starting_structure": "a measured one from the Crystallography Open Database"}, "notes_on_the_results": {"notes": ["Band gap with the coupling: 1.46 eV, indirect, from a point near k = (0, 0, 0.12) to a point near k = (0, 0, 0.34), against 1.54 eV without it. At the conduction edge's k-point the direct gap is only 64 meV wider. Here k is in the reciprocal axes of the conventional cell.", "Without the coupling, neither edge is a threefold level that lies clear of the other bands, so no split-off energy is given.", "Spins at the valence edge: the band's two branches lie 106 meV apart. The edge lies 0.128 Å⁻¹ from Γ, where time reversal makes them meet, and 28 meV higher than the band there. Near Γ they part by 2αk, with a linear coefficient α of 0.55 eV Å along [0 0 1] and next to nothing across it. The spins keep mostly to one axis, along [0 0 1]. Their component along it makes up 100% of their squared length, with each direction of k weighted by its splitting squared. Rashba's pattern makes up 0% of the spins' squared length, with the same weights.", "Spins at the conduction edge: the band's two branches lie 1.3 meV apart. The edge lies 0.159 Å⁻¹ from A, where time reversal makes them meet, and 236 meV lower than the band there. That is more than the splitting, so the edge has been moved by something else, and no linear coefficient describes it."]}, "run_times": {"this_calculation": ["r²SCAN single point (24 atoms, 36 k-points): 44 s on 4 vCPUs (AMD EPYC).", "r²SCAN single point (24 atoms, 96 k-points): 24 s on 16 vCPUs (AMD EPYC).", "r²SCAN single point with band energies, 2 runs (24 atoms, 36 k-points): 26 s (bands at 18 k-points) and 40 s (bands at 38 k-points) on 16 vCPUs (AMD EPYC).", "r²SCAN+SOC single point with band energies (24 atoms, 36 k-points, with a search for the band edges over many further k-points): 3.3 min on 16 vCPUs (AMD EPYC).", "Together these used 79 vCPU-minutes."]}}